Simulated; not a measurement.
{"material": "amorphous Y₀.₈Zn₀.₂O₁.₄ on GaN", "family": "amorphous insulators on GaN and silicon carbide", "design": {"channel": "GaN", "host": "Y", "guest": "Zn", "share": 0.2, "nitrogen": 0}, "what": "one periodic stack of amorphous Y₀.₈Zn₀.₂O₁.₄ and GaN(0001), with two interfaces", "formula": "Ga120Y36Zn9H18N120O72", "method": "Quenched from the melt with the learned potential PET-MAD, and partly relaxed in r²SCAN with the channel's inner planes held. The barriers use this stack's line-up, HSE06 edges for the channel, and dielectric-dependent PBE0 edges for the vibrating glass. The channel is two mirrored halves, whose backs are capped with hydrogen and face each other across a gap.", "check_against_measurements": {"summary": "Barriers for holes were compared with 18 photoemission values from three groups, mostly of simple oxides on GaN. A change of insulator within one group's values was 0.63 eV off, against 1.03 eV for predicting no change, but among the metal oxides alone it was hardly better than predicting no change. Barriers for electrons failed the same check (1.6 eV off, no better than no change), and oxynitrides, the interface's own dipole and the other properties are unchecked.", "properties": {"barrier for holes": {"bar": "missed, with an error in a change of 0.63 eV, where 0.5 was allowed and predicting no change gives 1.03", "least_change_taken_as_resolved": "0.65 eV"}}, "failed": {"barrier for electrons": "an error in a change of 1.63 eV, against a bar of 0.50 and 1.60 for predicting no change"}}, "known_limit": "Against 12 measured cases on GaN and SiC, ten of this method's conduction edges were within about 0.8 eV, as often high as low. MgO's was about 3 eV too low, and that of an oxide of Al and Ti 1.5 eV too high. So a change in the barrier for electrons between insulators was no better than predicting none.", "caveats": ["By our own rule, a cell is partly crystallised if its cations' strongest Bragg peak is over half a perfect crystal's. Glassy ones have 0.15 to 0.4 of it, and some lie between.", "The hybrid's gaps of these glasses can miss those of real films by about 2 eV either way. Silica's is 9.9 eV against a measured 8.9 (Afanas'ev and Stesmans, 2000), and MgO's barriers on GaN are 2.3 eV for holes and 0.1 for electrons, against a measured 1.2 and 2.8 (Supardan and colleagues, 2019)."], "quench_ps": 13.8, "partly_crystallised": false, "strongest_bragg_peak_of_the_cations": 0.252, "barriers_ev": {"electrons": 0.767, "holes": 1.404}, "r2scan_gap_at_one_k_point_ev": 2.289, "largest_force_left_ev_angstrom": 0.125, "structure_from_learned_potential": {"lattice_angstrom": [[9.567, 5.524, 0.0], [-9.567, 5.524, 0.0], [0.0, 0.0, 46.768]], "sites_fractional": [["Ga", 0.9991, 0.5013, 0.6005], ["Ga", 0.1624, 0.8334, 0.601], ["Ga", 0.9897, 0.9914, 0.6], ["Ga", 0.1663, 0.3301, 0.5916], ["Ga", 0.3306, 0.6701, 0.5996], ["Ga", 0.3408, 0.1716, 0.6023], ["Ga", 0.4969, 0.4962, 0.6007], ["Ga", 0.661, 0.8314, 0.5992], ["Ga", 0.4966, 0.9969, 0.602], ["Ga", 0.6698, 0.325, 0.6015], ["Ga", 0.8265, 0.6609, 0.599], ["Ga", 0.8305, 0.1613, 0.6025], ["N", 0.1633, 0.6675, 0.5863], ["N", 0.3306, 0.0001, 0.5875], ["N", 0.1648, 0.1612, 0.5869], ["N", 0.332, 0.5004, 0.5861], ["N", 0.4963, 0.8332, 0.5855], ["N", 0.5049, 0.3341, 0.5868], ["N", 0.6607, 0.6631, 0.5858], ["N", 0.8295, 0.9986, 0.586], ["N", 0.6657, 0.1598, 0.5867], ["N", 0.8315, 0.495, 0.5863], ["N", 0.9955, 0.8282, 0.5859], ["N", 0.9981, 0.3316, 0.5871], ["Ga", 0.1662, 0.6673, 0.5447], ["Ga", 0.3334, 0.9998, 0.5455], ["Ga", 0.1668, 0.1632, 0.544], ["Ga", 0.3358, 0.5026, 0.5436], ["Ga", 0.5001, 0.8345, 0.5444], ["Ga", 0.5012, 0.3334, 0.5451], ["Ga", 0.6661, 0.6665, 0.5444], ["Ga", 0.8326, 0.0001, 0.5446], ["Ga", 0.6661, 0.1653, 0.5452], ["Ga", 0.8324, 0.4989, 0.5447], ["Ga", 0.9998, 0.8322, 0.5445], ["Ga", 0.9971, 0.3329, 0.544], ["N", 0.0, 0.5, 0.5307], ["N", 0.1667, 0.8333, 0.5307], ["N", 0.0, 0.0, 0.5307], ["N", 0.1667, 0.3333, 0.5307], ["N", 0.3333, 0.6667, 0.5307], ["N", 0.3333, 0.1667, 0.5307], ["N", 0.5, 0.5, 0.5307], ["N", 0.6667, 0.8333, 0.5307], ["N", 0.5, 0.0, 0.5307], ["N", 0.6667, 0.3333, 0.5307], ["N", 0.8333, 0.6667, 0.5307], ["N", 0.8333, 0.1667, 0.5307], ["Ga", 0.0, 0.5, 0.4889], ["Ga", 0.1667, 0.8333, 0.4889], ["Ga", 0.0, 0.0, 0.4889], ["Ga", 0.1667, 0.3333, 0.4889], ["Ga", 0.3333, 0.6667, 0.4889], ["Ga", 0.3333, 0.1667, 0.4889], ["Ga", 0.5, 0.5, 0.4889], ["Ga", 0.6667, 0.8333, 0.4889], ["Ga", 0.5, 0.0, 0.4889], ["Ga", 0.6667, 0.3333, 0.4889], ["Ga", 0.8333, 0.6667, 0.4889], ["Ga", 0.8333, 0.1667, 0.4889], ["N", 0.1667, 0.6667, 0.4752], ["N", 0.3333, 1.0, 0.4752], ["N", 0.1667, 0.1667, 0.4752], ["N", 0.3333, 0.5, 0.4752], ["N", 0.5, 0.8333, 0.4752], ["N", 0.5, 0.3333, 0.4752], ["N", 0.6667, 0.6667, 0.4752], ["N", 0.8333, 1.0, 0.4752], ["N", 0.6667, 0.1667, 0.4752], ["N", 0.8333, 0.5, 0.4752], ["N", 0.0, 0.8333, 0.4752], ["N", 1.0, 0.3333, 0.4752], ["Ga", 0.1667, 0.6667, 0.4333], ["Ga", 0.3333, 1.0, 0.4333], ["Ga", 0.1667, 0.1667, 0.4333], ["Ga", 0.3333, 0.5, 0.4333], ["Ga", 0.5, 0.8333, 0.4333], ["Ga", 0.5, 0.3333, 0.4333], ["Ga", 0.6667, 0.6667, 0.4333], ["Ga", 0.8333, 1.0, 0.4333], ["Ga", 0.6667, 0.1667, 0.4333], ["Ga", 0.8333, 0.5, 0.4333], ["Ga", 0.0, 0.8333, 0.4333], ["Ga", 1.0, 0.3333, 0.4333], ["N", 0.0, 0.5, 0.4196], ["N", 0.1667, 0.8333, 0.4196], ["N", 0.0, 0.0, 0.4196], ["N", 0.1667, 0.3333, 0.4196], ["N", 0.3333, 0.6667, 0.4196], ["N", 0.3333, 0.1667, 0.4196], ["N", 0.5, 0.5, 0.4196], ["N", 0.6667, 0.8333, 0.4196], ["N", 0.5, 0.0, 0.4196], ["N", 0.6667, 0.3333, 0.4196], ["N", 0.8333, 0.6667, 0.4196], ["N", 0.8333, 0.1667, 0.4196], ["Ga", 0.0, 0.5, 0.3778], ["Ga", 0.1667, 0.8333, 0.3778], ["Ga", 0.0, 0.0, 0.3778], ["Ga", 0.1667, 0.3333, 0.3778], ["Ga", 0.3333, 0.6667, 0.3778], ["Ga", 0.3333, 0.1667, 0.3778], ["Ga", 0.5, 0.5, 0.3778], ["Ga", 0.6667, 0.8333, 0.3778], ["Ga", 0.5, 0.0, 0.3778], ["Ga", 0.6667, 0.3333, 0.3778], ["Ga", 0.8333, 0.6667, 0.3778], ["Ga", 0.8333, 0.1667, 0.3778], ["N", 0.1667, 0.6667, 0.3641], ["N", 0.3333, 1.0, 0.3641], ["N", 0.1667, 0.1667, 0.3641], ["N", 0.3333, 0.5, 0.3641], ["N", 0.5, 0.8333, 0.3641], ["N", 0.5, 0.3333, 0.3641], ["N", 0.6667, 0.6667, 0.3641], ["N", 0.8333, 1.0, 0.3641], ["N", 0.6667, 0.1667, 0.3641], ["N", 0.8333, 0.5, 0.3641], ["N", 0.0, 0.8333, 0.3641], ["N", 1.0, 0.3333, 0.3641], ["H", 0.3333, 1.0, 0.3423], ["H", 0.1667, 0.1667, 0.3423], ["H", 0.3333, 0.5, 0.3423], ["H", 0.5, 0.8333, 0.3423], ["H", 0.6667, 0.6667, 0.3423], ["H", 0.6667, 0.1667, 0.3423], ["H", 0.8333, 0.5, 0.3423], ["H", 0.0, 0.8333, 0.3423], ["H", 1.0, 0.3333, 0.3423], ["Ga", 0.0024, 0.5045, 0.0006], ["Ga", 0.1708, 0.8391, 0.0015], ["Ga", 0.9974, 0.0022, 0.9993], ["Ga", 0.1767, 0.3325, 0.0007], ["Ga", 0.3317, 0.6661, 0.9993], ["Ga", 0.3407, 0.1697, 0.9997], ["Ga", 0.506, 0.5016, 0.0007], ["Ga", 0.6715, 0.8408, 0.9982], ["Ga", 0.5015, 0.9981, 0.9987], ["Ga", 0.672, 0.3346, 0.0002], ["Ga", 0.8376, 0.6711, 0.9996], ["Ga", 0.8459, 0.1798, 0.9988], ["N", 0.1699, 0.6718, 0.014], ["N", 0.3389, 0.0039, 0.0139], ["N", 0.17, 0.1632, 0.0136], ["N", 0.3399, 0.5039, 0.0137], ["N", 0.5011, 0.8322, 0.0128], ["N", 0.504, 0.3347, 0.0138], ["N", 0.6712, 0.6728, 0.0128], ["N", 0.8351, 0.006, 0.0131], ["N", 0.6709, 0.1663, 0.0126], ["N", 0.8351, 0.5031, 0.014], ["N", 0.002, 0.8376, 0.0136], ["N", 0.012, 0.342, 0.0142], ["Ga", 0.1673, 0.6671, 0.0556], ["Ga", 0.3345, 0.0009, 0.0555], ["Ga", 0.167, 0.1657, 0.0553], ["Ga", 0.3342, 0.5008, 0.0554], ["Ga", 0.5003, 0.8332, 0.0548], ["Ga", 0.5004, 0.3332, 0.0556], ["Ga", 0.6676, 0.6681, 0.055], ["Ga", 0.8335, 0.0008, 0.055], ["Ga", 0.6673, 0.1661, 0.0548], ["Ga", 0.8336, 0.5005, 0.0555], ["Ga", 0.0, 0.834, 0.0553], ["Ga", 0.0015, 0.3343, 0.0555], ["N", 0.0, 0.5, 0.0692], ["N", 0.1667, 0.8333, 0.0692], ["N", 0.0, 0.0, 0.0692], ["N", 0.1667, 0.3333, 0.0692], ["N", 0.3333, 0.6667, 0.0692], ["N", 0.3333, 0.1667, 0.0692], ["N", 0.5, 0.5, 0.0692], ["N", 0.6667, 0.8333, 0.0692], ["N", 0.5, 0.0, 0.0692], ["N", 0.6667, 0.3333, 0.0692], ["N", 0.8333, 0.6667, 0.0692], ["N", 0.8333, 0.1667, 0.0692], ["Ga", 0.0, 0.5, 0.1111], ["Ga", 0.1667, 0.8333, 0.1111], ["Ga", 0.0, 0.0, 0.1111], ["Ga", 0.1667, 0.3333, 0.1111], ["Ga", 0.3333, 0.6667, 0.1111], ["Ga", 0.3333, 0.1667, 0.1111], ["Ga", 0.5, 0.5, 0.1111], ["Ga", 0.6667, 0.8333, 0.1111], ["Ga", 0.5, 0.0, 0.1111], ["Ga", 0.6667, 0.3333, 0.1111], ["Ga", 0.8333, 0.6667, 0.1111], ["Ga", 0.8333, 0.1667, 0.1111], ["N", 0.1667, 0.6667, 0.1248], ["N", 0.3333, 1.0, 0.1248], ["N", 0.1667, 0.1667, 0.1248], ["N", 0.3333, 0.5, 0.1248], ["N", 0.5, 0.8333, 0.1248], ["N", 0.5, 0.3333, 0.1248], ["N", 0.6667, 0.6667, 0.1248], ["N", 0.8333, 1.0, 0.1248], ["N", 0.6667, 0.1667, 0.1248], ["N", 0.8333, 0.5, 0.1248], ["N", 0.0, 0.8333, 0.1248], ["N", 1.0, 0.3333, 0.1248], ["Ga", 0.1667, 0.6667, 0.1666], ["Ga", 0.3333, 1.0, 0.1666], ["Ga", 0.1667, 0.1667, 0.1666], ["Ga", 0.3333, 0.5, 0.1666], ["Ga", 0.5, 0.8333, 0.1666], ["Ga", 0.5, 0.3333, 0.1666], ["Ga", 0.6667, 0.6667, 0.1666], ["Ga", 0.8333, 1.0, 0.1666], ["Ga", 0.6667, 0.1667, 0.1666], ["Ga", 0.8333, 0.5, 0.1666], ["Ga", 0.0, 0.8333, 0.1666], ["Ga", 1.0, 0.3333, 0.1666], ["N", 0.0, 0.5, 0.1803], ["N", 0.1667, 0.8333, 0.1803], ["N", 0.0, 0.0, 0.1803], ["N", 0.1667, 0.3333, 0.1803], ["N", 0.3333, 0.6667, 0.1803], ["N", 0.3333, 0.1667, 0.1803], ["N", 0.5, 0.5, 0.1803], ["N", 0.6667, 0.8333, 0.1803], ["N", 0.5, 0.0, 0.1803], ["N", 0.6667, 0.3333, 0.1803], ["N", 0.8333, 0.6667, 0.1803], ["N", 0.8333, 0.1667, 0.1803], ["Ga", 0.0, 0.5, 0.2221], ["Ga", 0.1667, 0.8333, 0.2221], ["Ga", 0.0, 0.0, 0.2221], ["Ga", 0.1667, 0.3333, 0.2221], ["Ga", 0.3333, 0.6667, 0.2221], ["Ga", 0.3333, 0.1667, 0.2221], ["Ga", 0.5, 0.5, 0.2221], ["Ga", 0.6667, 0.8333, 0.2221], ["Ga", 0.5, 0.0, 0.2221], ["Ga", 0.6667, 0.3333, 0.2221], ["Ga", 0.8333, 0.6667, 0.2221], ["Ga", 0.8333, 0.1667, 0.2221], ["N", 0.1667, 0.6667, 0.2358], ["N", 0.3333, 1.0, 0.2358], ["N", 0.1667, 0.1667, 0.2358], ["N", 0.3333, 0.5, 0.2358], ["N", 0.5, 0.8333, 0.2358], ["N", 0.5, 0.3333, 0.2358], ["N", 0.6667, 0.6667, 0.2358], ["N", 0.8333, 1.0, 0.2358], ["N", 0.6667, 0.1667, 0.2358], ["N", 0.8333, 0.5, 0.2358], ["N", 0.0, 0.8333, 0.2358], ["N", 1.0, 0.3333, 0.2358], ["H", 0.3333, 1.0, 0.2576], ["H", 0.1667, 0.1667, 0.2576], ["H", 0.3333, 0.5, 0.2576], ["H", 0.5, 0.8333, 0.2576], ["H", 0.6667, 0.6667, 0.2576], ["H", 0.6667, 0.1667, 0.2576], ["H", 0.8333, 0.5, 0.2576], ["H", 0.0, 0.8333, 0.2576], ["H", 1.0, 0.3333, 0.2576], ["O", 0.2113, 0.3298, 0.962], ["Y", 0.039, 0.3451, 0.6629], ["Y", 0.1802, 0.843, 0.807], ["Zn", 0.3855, 0.6288, 0.8787], ["Y", 0.6216, 0.4311, 0.6621], ["O", 0.4896, 0.9904, 0.6412], ["O", 0.0729, 0.0329, 0.7491], ["O", 0.0079, 0.3146, 0.8436], ["Zn", 0.3795, 0.5063, 0.7625], ["O", 0.5031, 0.3167, 0.9093], ["O", 0.8535, 0.1736, 0.6416], ["Y", 0.6852, 0.5475, 0.7301], ["O", 0.2914, 0.9276, 0.7601], ["O", 0.3031, 0.5422, 0.8445], ["Y", 0.4575, 0.1466, 0.7286], ["Y", 0.5045, 0.6654, 0.9382], ["Y", 0.1894, 0.3294, 0.8717], ["O", 0.8111, 0.481, 0.7523], ["O", 0.1132, 0.8847, 0.8497], ["Y", 0.6018, 0.4518, 0.8702], ["O", 0.5616, 0.9183, 0.7872], ["O", 0.6746, 0.8548, 0.9581], ["O", 0.3089, 0.4706, 0.9084], ["O", 0.5706, 0.783, 0.8525], ["O", 0.9263, 0.0394, 0.8129], ["Y", 0.3402, 0.3926, 0.6905], ["O", 0.3799, 0.6702, 0.7451], ["O", 0.4741, 0.9786, 0.9596], ["O", 0.6158, 0.6066, 0.9043], ["O", 0.6949, 0.1276, 0.8451], ["O", 0.8235, 0.7215, 0.859], ["Y", 0.4437, 0.3394, 0.806], ["O", 0.6519, 0.4203, 0.8255], ["Y", 0.1035, 0.2381, 0.7674], ["O", 0.5324, 0.5624, 0.7877], ["O", 0.2823, 0.0093, 0.6996], ["O", 0.6571, 0.1882, 0.7139], ["O", 0.7389, 0.7625, 0.743], ["Zn", 0.0108, 0.6801, 0.9453], ["Zn", 0.6953, 0.7615, 0.8797], ["Y", 0.5407, 0.1596, 0.9327], ["O", 0.8813, 0.1103, 0.752], ["Y", 0.1689, 0.0374, 0.6623], ["Y", 0.3071, 0.0833, 0.8667], ["Y", 0.3255, 0.8277, 0.6688], ["O", 0.9908, 0.8967, 0.6942], ["O", 0.7925, 0.5799, 0.6913], ["O", 0.799, 0.4625, 0.8885], ["Y", 0.8308, 0.2867, 0.745], ["O", 0.2398, 0.5115, 0.6838], ["O", 0.9906, 0.0039, 0.9588], ["Zn", 0.162, 0.0226, 0.9518], ["Y", 0.9835, 0.669, 0.8692], ["O", 0.1349, 0.2129, 0.6789], ["O", 0.4048, 0.001, 0.897], ["Y", 0.9798, 0.6464, 0.6657], ["O", 0.3499, 0.1958, 0.6408], ["O", 0.8457, 0.673, 0.9598], ["O", 0.3722, 0.0521, 0.8242], ["O", 0.8057, 0.6391, 0.6382], ["Y", 0.5737, 0.1159, 0.8037], ["Zn", 0.3666, 0.3388, 0.9386], ["Y", 0.5861, 0.9654, 0.8784], ["Y", 0.882, 0.9004, 0.7746], ["O", 0.8955, 0.216, 0.961], ["O", 0.7997, 0.9587, 0.8878], ["O", 0.3168, 0.6527, 0.959], ["O", 0.1529, 0.8331, 0.6416], ["O", 0.3341, 0.681, 0.6384], ["O", 0.3471, 0.1648, 0.9585], ["Zn", 0.3833, 0.8249, 0.7657], ["Y", 0.6646, 0.0869, 0.6716], ["O", 0.2547, 0.3652, 0.798], ["O", 0.97, 0.3248, 0.7063], ["O", 0.5097, 0.3542, 0.7064], ["O", 0.6492, 0.8221, 0.638], ["O", 0.9721, 0.9628, 0.6383], ["Zn", 0.8605, 0.1725, 0.8183], ["Y", 0.9654, 0.0805, 0.7105], ["O", 0.523, 0.4995, 0.9606], ["O", 0.26, 0.3717, 0.7347], ["O", 0.7034, 0.1333, 0.9088], ["O", 0.7986, 0.2799, 0.794], ["Y", 0.4824, 0.7139, 0.812], ["O", 0.4909, 0.907, 0.6983], ["Y", 0.6991, 0.5016, 0.9347], ["O", 0.4775, 0.4889, 0.6405], ["Y", 0.3094, 0.8206, 0.9307], ["O", 0.4533, 0.7763, 0.9052], ["O", 0.0148, 0.5939, 0.8275], ["O", 0.0076, 0.5194, 0.9614], ["Y", 0.1172, 0.868, 0.7291], ["O", 0.6803, 0.3055, 0.6406], ["Y", 0.1344, 0.489, 0.813], ["Y", 0.8404, 0.0439, 0.9338], ["O", 0.5065, 0.2339, 0.773], ["O", 0.56, 0.6394, 0.692], ["O", 0.9787, 0.7711, 0.7836], ["Y", 0.7971, 0.8086, 0.666], ["O", 0.1277, 0.6968, 0.7029], ["O", 0.2841, 0.7137, 0.8015], ["O", 0.1021, 0.6976, 0.9084], ["O", 0.1307, 0.1125, 0.8783], ["Y", 0.9534, 0.9595, 0.8548], ["Y", 0.1054, 0.4164, 0.94], ["Y", 0.5866, 0.8076, 0.7208], ["O", 0.063, 0.4211, 0.7663], ["Y", 0.8471, 0.2914, 0.878], ["O", 0.0085, 0.5022, 0.64], ["Y", 0.8328, 0.5115, 0.7979], ["Y", 0.1635, 0.5323, 0.7245], ["O", 0.0107, 0.2914, 0.9024], ["Zn", 0.4819, 0.6605, 0.6542], ["O", 0.1684, 0.8531, 0.9612], ["O", 0.7638, 0.9646, 0.6922], ["O", 0.6697, 0.3315, 0.961], ["O", 0.3876, 0.311, 0.8526]]}, "structure_after_r2scan": {"lattice_angstrom": [[9.567, 5.524, 0.0], [-9.567, 5.524, 0.0], [0.0, 0.0, 46.768]], "sites_fractional": [["Ga", 0.9984, 0.5018, 0.6007], ["Ga", 0.1619, 0.8334, 0.6012], ["Ga", 0.9889, 0.9908, 0.6], ["Ga", 0.166, 0.3301, 0.5916], ["Ga", 0.3299, 0.6705, 0.5998], ["Ga", 0.3398, 0.1717, 0.6025], ["Ga", 0.4964, 0.4969, 0.6008], ["Ga", 0.6603, 0.8317, 0.5993], ["Ga", 0.4954, 0.9964, 0.6021], ["Ga", 0.6692, 0.3246, 0.6015], ["Ga", 0.8258, 0.6606, 0.5992], ["Ga", 0.8304, 0.1614, 0.6025], ["N", 0.1627, 0.6677, 0.5864], ["N", 0.3301, 0.0003, 0.5876], ["N", 0.164, 0.1608, 0.587], ["N", 0.3318, 0.5009, 0.5862], ["N", 0.4957, 0.8333, 0.5855], ["N", 0.5043, 0.3344, 0.587], ["N", 0.6605, 0.6636, 0.5859], ["N", 0.8291, 0.9986, 0.586], ["N", 0.6651, 0.1594, 0.5868], ["N", 0.8308, 0.4949, 0.5864], ["N", 0.995, 0.8278, 0.586], ["N", 0.9978, 0.3322, 0.5872], ["Ga", 0.1661, 0.6675, 0.5448], ["Ga", 0.3333, 0.9998, 0.5456], ["Ga", 0.1667, 0.163, 0.5442], ["Ga", 0.336, 0.5029, 0.5438], ["Ga", 0.5001, 0.8346, 0.5445], ["Ga", 0.5013, 0.3336, 0.5452], ["Ga", 0.6662, 0.6666, 0.5445], ["Ga", 0.8325, 0.0, 0.5447], ["Ga", 0.6659, 0.1652, 0.5453], ["Ga", 0.8323, 0.499, 0.5448], ["Ga", 0.9997, 0.832, 0.5446], ["Ga", 0.9969, 0.3331, 0.5441], ["N", 0.0, 0.5, 0.5307], ["N", 0.1667, 0.8333, 0.5307], ["N", 0.0, 0.0, 0.5307], ["N", 0.1667, 0.3333, 0.5307], ["N", 0.3333, 0.6667, 0.5307], ["N", 0.3333, 0.1667, 0.5307], ["N", 0.5, 0.5, 0.5307], ["N", 0.6667, 0.8333, 0.5307], ["N", 0.5, 0.0, 0.5307], ["N", 0.6667, 0.3333, 0.5307], ["N", 0.8333, 0.6667, 0.5307], ["N", 0.8333, 0.1667, 0.5307], ["Ga", 0.0, 0.5, 0.4889], ["Ga", 0.1667, 0.8333, 0.4889], ["Ga", 0.0, 0.0, 0.4889], ["Ga", 0.1667, 0.3333, 0.4889], ["Ga", 0.3333, 0.6667, 0.4889], ["Ga", 0.3333, 0.1667, 0.4889], ["Ga", 0.5, 0.5, 0.4889], ["Ga", 0.6667, 0.8333, 0.4889], ["Ga", 0.5, 0.0, 0.4889], ["Ga", 0.6667, 0.3333, 0.4889], ["Ga", 0.8333, 0.6667, 0.4889], ["Ga", 0.8333, 0.1667, 0.4889], ["N", 0.1667, 0.6667, 0.4752], ["N", 0.3333, 1.0, 0.4752], ["N", 0.1667, 0.1667, 0.4752], ["N", 0.3333, 0.5, 0.4752], ["N", 0.5, 0.8333, 0.4752], ["N", 0.5, 0.3333, 0.4752], ["N", 0.6667, 0.6667, 0.4752], ["N", 0.8333, 1.0, 0.4752], ["N", 0.6667, 0.1667, 0.4752], ["N", 0.8333, 0.5, 0.4752], ["N", 0.0, 0.8333, 0.4752], ["N", 1.0, 0.3333, 0.4752], ["Ga", 0.1667, 0.6667, 0.4333], ["Ga", 0.3333, 1.0, 0.4333], ["Ga", 0.1667, 0.1667, 0.4333], ["Ga", 0.3333, 0.5, 0.4333], ["Ga", 0.5, 0.8333, 0.4333], ["Ga", 0.5, 0.3333, 0.4333], ["Ga", 0.6667, 0.6667, 0.4333], ["Ga", 0.8333, 1.0, 0.4333], ["Ga", 0.6667, 0.1667, 0.4333], ["Ga", 0.8333, 0.5, 0.4333], ["Ga", 0.0, 0.8333, 0.4333], ["Ga", 1.0, 0.3333, 0.4333], ["N", 0.0, 0.5, 0.4196], ["N", 0.1667, 0.8333, 0.4196], ["N", 0.0, 0.0, 0.4196], ["N", 0.1667, 0.3333, 0.4196], ["N", 0.3333, 0.6667, 0.4196], ["N", 0.3333, 0.1667, 0.4196], ["N", 0.5, 0.5, 0.4196], ["N", 0.6667, 0.8333, 0.4196], ["N", 0.5, 0.0, 0.4196], ["N", 0.6667, 0.3333, 0.4196], ["N", 0.8333, 0.6667, 0.4196], ["N", 0.8333, 0.1667, 0.4196], ["Ga", 0.0, 0.5, 0.3778], ["Ga", 0.1667, 0.8333, 0.3778], ["Ga", 0.0, 0.0, 0.3778], ["Ga", 0.1667, 0.3333, 0.3778], ["Ga", 0.3333, 0.6667, 0.3778], ["Ga", 0.3333, 0.1667, 0.3778], ["Ga", 0.5, 0.5, 0.3778], ["Ga", 0.6667, 0.8333, 0.3778], ["Ga", 0.5, 0.0, 0.3778], ["Ga", 0.6667, 0.3333, 0.3778], ["Ga", 0.8333, 0.6667, 0.3778], ["Ga", 0.8333, 0.1667, 0.3778], ["N", 0.1667, 0.6667, 0.3641], ["N", 0.3333, 1.0, 0.3641], ["N", 0.1667, 0.1667, 0.3641], ["N", 0.3333, 0.5, 0.3641], ["N", 0.5, 0.8333, 0.3641], ["N", 0.5, 0.3333, 0.3641], ["N", 0.6667, 0.6667, 0.3641], ["N", 0.8333, 1.0, 0.3641], ["N", 0.6667, 0.1667, 0.3641], ["N", 0.8333, 0.5, 0.3641], ["N", 0.0, 0.8333, 0.3641], ["N", 1.0, 0.3333, 0.3641], ["H", 0.3333, 1.0, 0.3423], ["H", 0.1667, 0.1667, 0.3423], ["H", 0.3333, 0.5, 0.3423], ["H", 0.5, 0.8333, 0.3423], ["H", 0.6667, 0.6667, 0.3423], ["H", 0.6667, 0.1667, 0.3423], ["H", 0.8333, 0.5, 0.3423], ["H", 0.0, 0.8333, 0.3423], ["H", 1.0, 0.3333, 0.3423], ["Ga", 0.0005, 0.5037, 0.0006], ["Ga", 0.1683, 0.8376, 0.0015], ["Ga", 0.9951, 0.001, 0.9993], ["Ga", 0.1744, 0.3315, 0.0007], ["Ga", 0.3297, 0.6652, 0.9994], ["Ga", 0.338, 0.1685, 0.9999], ["Ga", 0.5038, 0.5005, 0.0007], ["Ga", 0.6699, 0.8403, 0.9981], ["Ga", 0.4983, 0.9964, 0.9987], ["Ga", 0.6694, 0.3331, 1.0], ["Ga", 0.835, 0.6694, 0.9998], ["Ga", 0.8432, 0.1778, 0.9987], ["N", 0.1682, 0.671, 0.014], ["N", 0.3364, 0.0026, 0.014], ["N", 0.1678, 0.1624, 0.0137], ["N", 0.3379, 0.5028, 0.0138], ["N", 0.4995, 0.8314, 0.0128], ["N", 0.5022, 0.3338, 0.0138], ["N", 0.6692, 0.6719, 0.0128], ["N", 0.8335, 0.0051, 0.0132], ["N", 0.6685, 0.1649, 0.0125], ["N", 0.8329, 0.5014, 0.014], ["N", 0.9997, 0.8364, 0.0136], ["N", 0.0098, 0.3408, 0.014], ["Ga", 0.1671, 0.6671, 0.0556], ["Ga", 0.3342, 0.0007, 0.0555], ["Ga", 0.1667, 0.1656, 0.0554], ["Ga", 0.3339, 0.5007, 0.0554], ["Ga", 0.5001, 0.8331, 0.0548], ["Ga", 0.5002, 0.3332, 0.0555], ["Ga", 0.6672, 0.668, 0.0549], ["Ga", 0.8331, 0.0007, 0.055], ["Ga", 0.6669, 0.1659, 0.0547], ["Ga", 0.8332, 0.5002, 0.0555], ["Ga", 0.9997, 0.8339, 0.0554], ["Ga", 0.0013, 0.3342, 0.0554], ["N", 0.0, 0.5, 0.0692], ["N", 0.1667, 0.8333, 0.0692], ["N", 0.0, 0.0, 0.0692], ["N", 0.1667, 0.3333, 0.0692], ["N", 0.3333, 0.6667, 0.0692], ["N", 0.3333, 0.1667, 0.0692], ["N", 0.5, 0.5, 0.0692], ["N", 0.6667, 0.8333, 0.0692], ["N", 0.5, 0.0, 0.0692], ["N", 0.6667, 0.3333, 0.0692], ["N", 0.8333, 0.6667, 0.0692], ["N", 0.8333, 0.1667, 0.0692], ["Ga", 0.0, 0.5, 0.1111], ["Ga", 0.1667, 0.8333, 0.1111], ["Ga", 0.0, 0.0, 0.1111], ["Ga", 0.1667, 0.3333, 0.1111], ["Ga", 0.3333, 0.6667, 0.1111], ["Ga", 0.3333, 0.1667, 0.1111], ["Ga", 0.5, 0.5, 0.1111], ["Ga", 0.6667, 0.8333, 0.1111], ["Ga", 0.5, 0.0, 0.1111], ["Ga", 0.6667, 0.3333, 0.1111], ["Ga", 0.8333, 0.6667, 0.1111], ["Ga", 0.8333, 0.1667, 0.1111], ["N", 0.1667, 0.6667, 0.1248], ["N", 0.3333, 1.0, 0.1248], ["N", 0.1667, 0.1667, 0.1248], ["N", 0.3333, 0.5, 0.1248], ["N", 0.5, 0.8333, 0.1248], ["N", 0.5, 0.3333, 0.1248], ["N", 0.6667, 0.6667, 0.1248], ["N", 0.8333, 1.0, 0.1248], ["N", 0.6667, 0.1667, 0.1248], ["N", 0.8333, 0.5, 0.1248], ["N", 0.0, 0.8333, 0.1248], ["N", 1.0, 0.3333, 0.1248], ["Ga", 0.1667, 0.6667, 0.1666], ["Ga", 0.3333, 1.0, 0.1666], ["Ga", 0.1667, 0.1667, 0.1666], ["Ga", 0.3333, 0.5, 0.1666], ["Ga", 0.5, 0.8333, 0.1666], ["Ga", 0.5, 0.3333, 0.1666], ["Ga", 0.6667, 0.6667, 0.1666], ["Ga", 0.8333, 1.0, 0.1666], ["Ga", 0.6667, 0.1667, 0.1666], ["Ga", 0.8333, 0.5, 0.1666], ["Ga", 0.0, 0.8333, 0.1666], ["Ga", 1.0, 0.3333, 0.1666], ["N", 0.0, 0.5, 0.1803], ["N", 0.1667, 0.8333, 0.1803], ["N", 0.0, 0.0, 0.1803], ["N", 0.1667, 0.3333, 0.1803], ["N", 0.3333, 0.6667, 0.1803], ["N", 0.3333, 0.1667, 0.1803], ["N", 0.5, 0.5, 0.1803], ["N", 0.6667, 0.8333, 0.1803], ["N", 0.5, 0.0, 0.1803], ["N", 0.6667, 0.3333, 0.1803], ["N", 0.8333, 0.6667, 0.1803], ["N", 0.8333, 0.1667, 0.1803], ["Ga", 0.0, 0.5, 0.2221], ["Ga", 0.1667, 0.8333, 0.2221], ["Ga", 0.0, 0.0, 0.2221], ["Ga", 0.1667, 0.3333, 0.2221], ["Ga", 0.3333, 0.6667, 0.2221], ["Ga", 0.3333, 0.1667, 0.2221], ["Ga", 0.5, 0.5, 0.2221], ["Ga", 0.6667, 0.8333, 0.2221], ["Ga", 0.5, 0.0, 0.2221], ["Ga", 0.6667, 0.3333, 0.2221], ["Ga", 0.8333, 0.6667, 0.2221], ["Ga", 0.8333, 0.1667, 0.2221], ["N", 0.1667, 0.6667, 0.2358], ["N", 0.3333, 1.0, 0.2358], ["N", 0.1667, 0.1667, 0.2358], ["N", 0.3333, 0.5, 0.2358], ["N", 0.5, 0.8333, 0.2358], ["N", 0.5, 0.3333, 0.2358], ["N", 0.6667, 0.6667, 0.2358], ["N", 0.8333, 1.0, 0.2358], ["N", 0.6667, 0.1667, 0.2358], ["N", 0.8333, 0.5, 0.2358], ["N", 0.0, 0.8333, 0.2358], ["N", 1.0, 0.3333, 0.2358], ["H", 0.3333, 1.0, 0.2576], ["H", 0.1667, 0.1667, 0.2576], ["H", 0.3333, 0.5, 0.2576], ["H", 0.5, 0.8333, 0.2576], ["H", 0.6667, 0.6667, 0.2576], ["H", 0.6667, 0.1667, 0.2576], ["H", 0.8333, 0.5, 0.2576], ["H", 0.0, 0.8333, 0.2576], ["H", 1.0, 0.3333, 0.2576], ["O", 0.205, 0.3281, 0.962], ["Y", 0.0359, 0.3472, 0.663], ["Y", 0.1696, 0.846, 0.8055], ["Zn", 0.3734, 0.6236, 0.8791], ["Y", 0.6169, 0.428, 0.6621], ["O", 0.4848, 0.9891, 0.6413], ["O", 0.0676, 0.0409, 0.7472], ["O", 0.9915, 0.3087, 0.8439], ["Zn", 0.3762, 0.5045, 0.7632], ["O", 0.4921, 0.3125, 0.9097], ["O", 0.8515, 0.1739, 0.6416], ["Y", 0.6758, 0.5444, 0.7298], ["O", 0.2895, 0.9326, 0.7601], ["O", 0.2811, 0.5384, 0.8451], ["Y", 0.4536, 0.1429, 0.7276], ["Y", 0.5016, 0.666, 0.9385], ["Y", 0.1751, 0.3241, 0.8713], ["O", 0.7994, 0.4775, 0.7527], ["O", 0.1041, 0.8802, 0.8492], ["Y", 0.585, 0.4438, 0.8706], ["O", 0.5458, 0.9141, 0.7898], ["O", 0.6722, 0.8551, 0.9581], ["O", 0.2966, 0.4652, 0.9081], ["O", 0.5533, 0.7713, 0.8533], ["O", 0.9096, 0.0314, 0.813], ["Y", 0.3367, 0.3941, 0.6903], ["O", 0.3745, 0.6696, 0.7459], ["O", 0.4663, 0.9749, 0.9597], ["O", 0.6079, 0.6031, 0.9045], ["O", 0.6782, 0.1235, 0.8454], ["O", 0.8135, 0.718, 0.8586], ["Y", 0.4205, 0.3191, 0.8069], ["O", 0.6286, 0.3964, 0.8268], ["Y", 0.0962, 0.2426, 0.7657], ["O", 0.5148, 0.5516, 0.7911], ["O", 0.2757, 0.0079, 0.6994], ["O", 0.6556, 0.1927, 0.7123], ["O", 0.721, 0.755, 0.7446], ["Zn", 0.0031, 0.6769, 0.9448], ["Zn", 0.6855, 0.7565, 0.8796], ["Y", 0.5308, 0.1546, 0.9327], ["O", 0.8693, 0.106, 0.7515], ["Y", 0.165, 0.0374, 0.6625], ["Y", 0.2927, 0.0785, 0.8668], ["Y", 0.3201, 0.828, 0.6694], ["O", 0.9836, 0.8949, 0.6942], ["O", 0.7861, 0.5788, 0.6914], ["O", 0.7867, 0.4586, 0.8887], ["Y", 0.8232, 0.2863, 0.7443], ["O", 0.235, 0.5134, 0.6837], ["O", 0.9865, 0.0026, 0.9589], ["Zn", 0.1573, 0.0196, 0.9516], ["Y", 0.9719, 0.664, 0.8685], ["O", 0.1312, 0.2143, 0.6786], ["O", 0.3938, 0.9962, 0.8968], ["Y", 0.9754, 0.6477, 0.6662], ["O", 0.3459, 0.1967, 0.641], ["O", 0.8382, 0.6661, 0.9601], ["O", 0.356, 0.0677, 0.8224], ["O", 0.8028, 0.6384, 0.6383], ["Y", 0.5596, 0.1137, 0.8036], ["Zn", 0.3591, 0.3365, 0.9384], ["Y", 0.5754, 0.9599, 0.8784], ["Y", 0.8733, 0.907, 0.7731], ["O", 0.8896, 0.2129, 0.9609], ["O", 0.7888, 0.9551, 0.8869], ["O", 0.3137, 0.6515, 0.9593], ["O", 0.1496, 0.8338, 0.6418], ["O", 0.3311, 0.6828, 0.6385], ["O", 0.3414, 0.1627, 0.9589], ["Zn", 0.3726, 0.8214, 0.7663], ["Y", 0.6605, 0.087, 0.6709], ["O", 0.2355, 0.3538, 0.7989], ["O", 0.9678, 0.3234, 0.7066], ["O", 0.5036, 0.3524, 0.706], ["O", 0.6456, 0.8233, 0.638], ["O", 0.9682, 0.9621, 0.6383], ["Zn", 0.8438, 0.1635, 0.819], ["Y", 0.9588, 0.0822, 0.7095], ["O", 0.5171, 0.4978, 0.9606], ["O", 0.258, 0.3776, 0.7345], ["O", 0.6925, 0.1272, 0.9089], ["O", 0.7862, 0.2736, 0.7938], ["Y", 0.4642, 0.7051, 0.8127], ["O", 0.4846, 0.9118, 0.6993], ["Y", 0.6927, 0.4975, 0.9343], ["O", 0.4767, 0.491, 0.6406], ["Y", 0.3009, 0.8155, 0.9307], ["O", 0.4458, 0.773, 0.9058], ["O", 0.9912, 0.5846, 0.8264], ["O", 0.0056, 0.5187, 0.9616], ["Y", 0.1094, 0.8698, 0.7301], ["O", 0.6764, 0.3031, 0.6406], ["Y", 0.116, 0.4837, 0.8128], ["Y", 0.8385, 0.0451, 0.9328], ["O", 0.5048, 0.2353, 0.7718], ["O", 0.5512, 0.6377, 0.6923], ["O", 0.9856, 0.7911, 0.7798], ["Y", 0.7929, 0.808, 0.6658], ["O", 0.1218, 0.6975, 0.7035], ["O", 0.2664, 0.7096, 0.8017], ["O", 0.0925, 0.6944, 0.9079], ["O", 0.1163, 0.1053, 0.8785], ["Y", 0.9413, 0.9535, 0.8541], ["Y", 0.0973, 0.4116, 0.9397], ["Y", 0.579, 0.8066, 0.7206], ["O", 0.0523, 0.4205, 0.7656], ["Y", 0.8335, 0.286, 0.8783], ["O", 0.0045, 0.5039, 0.6403], ["Y", 0.8054, 0.488, 0.7983], ["Y", 0.16, 0.5348, 0.7245], ["O", 0.9964, 0.2817, 0.9028], ["Zn", 0.4781, 0.6616, 0.6543], ["O", 0.161, 0.8492, 0.9613], ["O", 0.7557, 0.9611, 0.692], ["O", 0.6627, 0.3275, 0.9608], ["O", 0.3698, 0.307, 0.8538]]}, "definitions": "The barrier for holes is the channel's valence edge less the insulator's, and that for electrons is the insulator's conduction edge less the channel's. By our own rule, the glass's valence edge passes over one filled level for every 20 anions, which in oxides usually puts it 0.2 to 0.7 eV under the highest, and with nitrogen can put it further. Its conduction edge passes over up to as many empty levels that are spread over fewer than ten atoms.", "run_times": ["r²SCAN and HSE06 on the channel's crystal (4 atoms): 11 s on 16 vCPUs (Intel Xeon).", "melt, quench and vibrations of the glass with PET-MAD, 6 runs (108 atoms): 1,676 to 2,705 s each on 4 vCPUs (AMD EPYC).", "r²SCAN relaxation of the glass in the DFT code, 6 runs (108 atoms): 111 to 340 s each on 16 vCPUs (Intel Xeon).", "levels of the glass in the DFT code, once with HSE06 and twice with dielectric-dependent PBE0, 6 runs (108 atoms): 413 to 805 s each on 16 vCPUs (Intel Xeon).", "melt and quench of the insulator on the channel with PET-MAD, 10 runs (285 atoms): 758 to 1,518 s each on 16 vCPUs (AMD EPYC, Intel Xeon).", "r²SCAN relaxation of the stack in the DFT code, 10 runs (375 atoms): 410 to 1,072 s each on 16 vCPUs (Intel Xeon)."]}